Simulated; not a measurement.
{"series": "abstraction by a radical, as the face changes (reaction: CH₃(g) + H* → CH₄(g); crystal: InN; cover of the other sites: H)", "what_changes": "the face", "about": "These values are gathered from the members' own records, and the series may have further members that aren't given here. A pair of members is compared in the methods that have both. The methods disagree on it if two put it in opposite orders, each by more than any stated margin, and it's otherwise too close to tell if one is within that margin. Signs are counted likewise. A percentage is null where the mean size is within the margin. Agreement between methods doesn't show that they're right.", "quantities": [{"quantity": "the barrier from the lowest earlier minimum on the surface to the saddle, in eV", "methods_and_checks": ["Plane-wave PAW DFT on slabs in the DFT code, with no zero-point terms. A learned potential proposed the structures, r²SCAN+rVV10 converged them, and any other method is a single point on those. This sort of step missed our check against measurements. Against 3 measured activation energies for an H atom to take hydrogen from silicon or diamond, with zero-point terms added and the lowest of our mechanisms for each, r²SCAN+rVV10 was off by 0.15 eV on average (131% of their mean size), and too low in each. Most of that error is diamond's, as silicon has almost no barrier. RPBE has no dispersion term, so can put a state that dispersion binds, as it does a large adsorbed molecule, far too high. The methods' agreement is therefore also counted without it."], "members": [{"member": "(000-1), at a surface N atom, with one top atom in four uncovered", "r²SCAN+rVV10": 0.45, "HSE06-D3(BJ)": 0.5, "rev-vdW-DF2": 0.29, "RPBE": 0.39}, {"member": "(0001), at a surface In atom, with one top atom in four uncovered", "note": "A path with no barrier was found."}, {"member": "(0001)-2×2 with N adatoms, at a surface N adatom", "note": "Its own record lists a doubt. It counts from the gas bound at another site.", "r²SCAN+rVV10": 1.15, "HSE06-D3(BJ)": 1.3, "rev-vdW-DF2": 0.92, "RPBE": 0.78}], "agreement": {"margin": 0.03, "all methods but RPBE": {"on_each_member's_sign": {"agree": 2, "disagree": 0}, "on_each_pair's_order": {"agree": 1, "disagree": 0}}, "all methods": {"on_each_member's_sign": {"agree": 2, "disagree": 0}, "on_each_pair's_order": {"agree": 1, "disagree": 0}}, "HSE06-D3(BJ) against r²SCAN+rVV10": {"on_each_member's_sign": {"agree": 2, "disagree": 0}, "on_each_pair's_order": {"agree": 1, "disagree": 0}, "mean_difference": 0.1, "mean_absolute_difference_as_percent_of_the_mean_size": 12.5, "mean_absolute_difference_in_changes_between_members_as_percent_of_their_mean_size": 14.3}, "rev-vdW-DF2 against r²SCAN+rVV10": {"on_each_member's_sign": {"agree": 2, "disagree": 0}, "on_each_pair's_order": {"agree": 1, "disagree": 0}, "mean_difference": -0.195, "mean_absolute_difference_as_percent_of_the_mean_size": 24.4, "mean_absolute_difference_in_changes_between_members_as_percent_of_their_mean_size": 10.0}, "RPBE against r²SCAN+rVV10": {"on_each_member's_sign": {"agree": 2, "disagree": 0}, "on_each_pair's_order": {"agree": 1, "disagree": 0}, "mean_difference": -0.215, "mean_absolute_difference_as_percent_of_the_mean_size": 26.9, "mean_absolute_difference_in_changes_between_members_as_percent_of_their_mean_size": 44.3}}}, {"quantity": "the largest rise on the whole way from the reactants to the products, any desorption included, in eV", "methods_and_checks": ["Plane-wave PAW DFT on slabs in the DFT code, with no zero-point terms. A learned potential proposed the structures, r²SCAN+rVV10 converged them, and any other method is a single point on those. This sort of step missed our check against measurements. Against 3 measured activation energies for an H atom to take hydrogen from silicon or diamond, with zero-point terms added and the lowest of our mechanisms for each, r²SCAN+rVV10 was off by 0.15 eV on average (131% of their mean size), and too low in each. Most of that error is diamond's, as silicon has almost no barrier. RPBE has no dispersion term, so can put a state that dispersion binds, as it does a large adsorbed molecule, far too high. The methods' agreement is therefore also counted without it."], "members": [{"member": "(000-1), at a surface N atom, with one top atom in four uncovered", "r²SCAN+rVV10": 0.45, "HSE06-D3(BJ)": 0.5, "rev-vdW-DF2": 0.29, "RPBE": 0.39}, {"member": "(0001), at a surface In atom, with one top atom in four uncovered", "note": "No saddle was found. Its own record lists a doubt. One of its states has partly filled levels, and so no true spin state.", "r²SCAN+rVV10": 0.32, "HSE06-D3(BJ)": 0.34, "rev-vdW-DF2": 0.22, "RPBE": 0.0}, {"member": "(0001)-2×2 with N adatoms, at a surface N adatom", "note": "Its own record lists a doubt. It counts from the gas bound at another site.", "r²SCAN+rVV10": 1.15, "HSE06-D3(BJ)": 1.3, "rev-vdW-DF2": 0.92, "RPBE": 0.78}], "agreement": {"margin": 0.03, "all methods but RPBE": {"on_each_member's_sign": {"agree": 3, "disagree": 0}, "on_each_pair's_order": {"agree": 3, "disagree": 0}}, "all methods": {"on_each_member's_sign": {"agree": 2, "disagree": 0, "too_close_to_tell": 1}, "on_each_pair's_order": {"agree": 3, "disagree": 0}}, "HSE06-D3(BJ) against r²SCAN+rVV10": {"on_each_member's_sign": {"agree": 3, "disagree": 0}, "on_each_pair's_order": {"agree": 3, "disagree": 0}, "mean_difference": 0.0733, "mean_absolute_difference_as_percent_of_the_mean_size": 11.5, "mean_absolute_difference_in_changes_between_members_as_percent_of_their_mean_size": 15.7}, "rev-vdW-DF2 against r²SCAN+rVV10": {"on_each_member's_sign": {"agree": 3, "disagree": 0}, "on_each_pair's_order": {"agree": 3, "disagree": 0}, "mean_difference": -0.163, "mean_absolute_difference_as_percent_of_the_mean_size": 25.5, "mean_absolute_difference_in_changes_between_members_as_percent_of_their_mean_size": 15.7}, "RPBE against r²SCAN+rVV10": {"on_each_member's_sign": {"agree": 2, "disagree": 0, "too_close_to_tell": 1}, "on_each_pair's_order": {"agree": 3, "disagree": 0}, "mean_difference": -0.25, "mean_absolute_difference_as_percent_of_the_mean_size": 39.1, "mean_absolute_difference_in_changes_between_members_as_percent_of_their_mean_size": 37.3}}}, {"quantity": "the saddle's energy from the gas, in eV", "methods_and_checks": ["Plane-wave PAW DFT on slabs in the DFT code, with no zero-point terms. A learned potential proposed the structures, r²SCAN+rVV10 converged them, and any other method is a single point on those. This sort of step missed our check against measurements. Against 3 measured activation energies for an H atom to take hydrogen from silicon or diamond, with zero-point terms added and the lowest of our mechanisms for each, r²SCAN+rVV10 was off by 0.15 eV on average (131% of their mean size), and too low in each. Most of that error is diamond's, as silicon has almost no barrier. RPBE has no dispersion term, so can put a state that dispersion binds, as it does a large adsorbed molecule, far too high. The methods' agreement is therefore also counted without it."], "members": [{"member": "(000-1), at a surface N atom, with one top atom in four uncovered", "r²SCAN+rVV10": 0.23, "HSE06-D3(BJ)": 0.24, "rev-vdW-DF2": 0.08, "RPBE": 0.39}, {"member": "(0001), at a surface In atom, with one top atom in four uncovered", "note": "A path with no barrier was found."}, {"member": "(0001)-2×2 with N adatoms, at a surface N adatom", "note": "Its own record lists a doubt.", "r²SCAN+rVV10": 0.3, "HSE06-D3(BJ)": 0.31, "rev-vdW-DF2": 0.11, "RPBE": 0.31}], "agreement": {"margin": 0.03, "all methods but RPBE": {"on_each_member's_sign": {"agree": 2, "disagree": 0}, "on_each_pair's_order": {"agree": 0, "disagree": 0, "too_close_to_tell": 1}}, "all methods": {"on_each_member's_sign": {"agree": 2, "disagree": 0}, "on_each_pair's_order": {"agree": 0, "disagree": 1}}, "HSE06-D3(BJ) against r²SCAN+rVV10": {"on_each_member's_sign": {"agree": 2, "disagree": 0}, "on_each_pair's_order": {"agree": 1, "disagree": 0}, "mean_difference": 0.01, "mean_absolute_difference_as_percent_of_the_mean_size": 3.8, "mean_absolute_difference_in_changes_between_members_as_percent_of_their_mean_size": 0.0}, "rev-vdW-DF2 against r²SCAN+rVV10": {"on_each_member's_sign": {"agree": 2, "disagree": 0}, "on_each_pair's_order": {"agree": 0, "disagree": 0, "too_close_to_tell": 1}, "mean_difference": -0.17, "mean_absolute_difference_as_percent_of_the_mean_size": 64.2, "mean_absolute_difference_in_changes_between_members_as_percent_of_their_mean_size": 57.1}, "RPBE against r²SCAN+rVV10": {"on_each_member's_sign": {"agree": 2, "disagree": 0}, "on_each_pair's_order": {"agree": 0, "disagree": 1}, "mean_difference": 0.085, "mean_absolute_difference_as_percent_of_the_mean_size": 32.1, "mean_absolute_difference_in_changes_between_members_as_percent_of_their_mean_size": 214.3}}}, {"quantity": "the adsorption energy, in eV", "methods_and_checks": ["Plane-wave PAW DFT on slabs in the DFT code, with no zero-point terms. A learned potential proposed the structures, r²SCAN+rVV10 converged them, and any other method is a single point on those. This sort of step missed our check against measurements. Against 3 measured activation energies for an H atom to take hydrogen from silicon or diamond, with zero-point terms added and the lowest of our mechanisms for each, r²SCAN+rVV10 was off by 0.15 eV on average (131% of their mean size), and too low in each. Most of that error is diamond's, as silicon has almost no barrier. RPBE has no dispersion term, so can put a state that dispersion binds, as it does a large adsorbed molecule, far too high. The methods' agreement is therefore also counted without it."], "members": [{"member": "(000-1), at a surface N atom, with one top atom in four uncovered", "r²SCAN+rVV10": -0.22, "HSE06-D3(BJ)": -0.26, "rev-vdW-DF2": -0.21, "RPBE": 0.0}, {"member": "(0001)-2×2 with N adatoms, at a surface N adatom", "note": "Its own record lists a doubt. In its adsorbed state the surface is already a radical, so the gas has begun to react.", "r²SCAN+rVV10": -0.85, "HSE06-D3(BJ)": -0.98, "rev-vdW-DF2": -0.81, "RPBE": -0.47}], "agreement": {"margin": 0.03, "all methods but RPBE": {"on_each_member's_sign": {"agree": 2, "disagree": 0}, "on_each_pair's_order": {"agree": 1, "disagree": 0}}, "all methods": {"on_each_member's_sign": {"agree": 1, "disagree": 0, "too_close_to_tell": 1}, "on_each_pair's_order": {"agree": 1, "disagree": 0}}, "HSE06-D3(BJ) against r²SCAN+rVV10": {"on_each_member's_sign": {"agree": 2, "disagree": 0}, "on_each_pair's_order": {"agree": 1, "disagree": 0}, "mean_difference": -0.085, "mean_absolute_difference_as_percent_of_the_mean_size": 15.9, "mean_absolute_difference_in_changes_between_members_as_percent_of_their_mean_size": 14.3}, "rev-vdW-DF2 against r²SCAN+rVV10": {"on_each_member's_sign": {"agree": 2, "disagree": 0}, "on_each_pair's_order": {"agree": 1, "disagree": 0}, "mean_difference": 0.025, "mean_absolute_difference_as_percent_of_the_mean_size": 4.7, "mean_absolute_difference_in_changes_between_members_as_percent_of_their_mean_size": 4.8}, "RPBE against r²SCAN+rVV10": {"on_each_member's_sign": {"agree": 1, "disagree": 0, "too_close_to_tell": 1}, "on_each_pair's_order": {"agree": 1, "disagree": 0}, "mean_difference": 0.3, "mean_absolute_difference_as_percent_of_the_mean_size": 56.1, "mean_absolute_difference_in_changes_between_members_as_percent_of_their_mean_size": 25.4}}}, {"quantity": "the reaction energy, in eV", "methods_and_checks": ["Plane-wave PAW DFT on slabs in the DFT code, with no zero-point terms. A learned potential proposed the structures, r²SCAN+rVV10 converged them, and any other method is a single point on those. This sort of step missed our check against measurements. Against 3 measured activation energies for an H atom to take hydrogen from silicon or diamond, with zero-point terms added and the lowest of our mechanisms for each, r²SCAN+rVV10 was off by 0.15 eV on average (131% of their mean size), and too low in each. Most of that error is diamond's, as silicon has almost no barrier. RPBE has no dispersion term, so can put a state that dispersion binds, as it does a large adsorbed molecule, far too high. The methods' agreement is therefore also counted without it."], "members": [{"member": "(000-1), at a surface N atom, with one top atom in four uncovered", "r²SCAN+rVV10": 0.02, "HSE06-D3(BJ)": 0.04, "rev-vdW-DF2": -0.11, "RPBE": -0.13}, {"member": "(0001), at a surface In atom, with one top atom in four uncovered", "note": "Its own record lists a doubt. One of its states has partly filled levels, and so no true spin state.", "r²SCAN+rVV10": -2.15, "HSE06-D3(BJ)": -2.22, "rev-vdW-DF2": -2.39, "RPBE": -2.34}, {"member": "(0001)-2×2 with N adatoms, at a surface N adatom", "note": "Its own record lists a doubt.", "r²SCAN+rVV10": 0.08, "HSE06-D3(BJ)": 0.11, "rev-vdW-DF2": -0.06, "RPBE": -0.1}], "agreement": {"margin": 0.03, "all methods but RPBE": {"on_each_member's_sign": {"agree": 1, "disagree": 2}, "on_each_pair's_order": {"agree": 3, "disagree": 0}}, "all methods": {"on_each_member's_sign": {"agree": 1, "disagree": 2}, "on_each_pair's_order": {"agree": 2, "disagree": 0, "too_close_to_tell": 1}}, "HSE06-D3(BJ) against r²SCAN+rVV10": {"on_each_member's_sign": {"agree": 2, "disagree": 0, "too_close_to_tell": 1}, "on_each_pair's_order": {"agree": 3, "disagree": 0}, "mean_difference": -0.00667, "mean_absolute_difference_as_percent_of_the_mean_size": 5.3, "mean_absolute_difference_in_changes_between_members_as_percent_of_their_mean_size": 4.5}, "rev-vdW-DF2 against r²SCAN+rVV10": {"on_each_member's_sign": {"agree": 1, "disagree": 1, "too_close_to_tell": 1}, "on_each_pair's_order": {"agree": 3, "disagree": 0}, "mean_difference": -0.17, "mean_absolute_difference_as_percent_of_the_mean_size": 22.7, "mean_absolute_difference_in_changes_between_members_as_percent_of_their_mean_size": 4.9}, "RPBE against r²SCAN+rVV10": {"on_each_member's_sign": {"agree": 1, "disagree": 1, "too_close_to_tell": 1}, "on_each_pair's_order": {"agree": 2, "disagree": 0, "too_close_to_tell": 1}, "mean_difference": -0.173, "mean_absolute_difference_as_percent_of_the_mean_size": 23.1, "mean_absolute_difference_in_changes_between_members_as_percent_of_their_mean_size": 1.8}}}]}